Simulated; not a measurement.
{"defect": "a dangling bond on Si, backed by two Si and one O", "passivant": "OH", "place": "1.3 Å into the Si from interface 1, Si(001) under SiO₂", "stack": "SiO₂ on Si(001)", "series": ["one dangling bond's passivants (at H133, a dangling bond on Si, backed by two Si and one O) in a stack of SiO₂ on Si(001), by the passivant", "OH on the dangling bonds in a stack of SiO₂ on Si(001)"], "model": "The clean cell has 258 atoms and is 12.2 × 12.2 Å in the plane. It repeats 18 Å of Si and 12 Å of amorphous SiO₂, with no vacuum. In the plane the Si has r²SCAN's lattice constant (a = 5.444 Å). The film is one small, fully bonded network of about 2.3 g/cm³, which stands in for the glass. The channel's atoms with one, two and three bonds to O number 2, 6 and 2 at interface 1, and 4, 5 and 2 at interface 2. The cell is one of 48 networks that were annealed by switching bonds under a model of springs, with six H atoms on chosen sorts of site. The learned potential PET-MAD relaxed the lowest, and r²SCAN chose among eight for a low energy, a clean gap, a small field in the channel and a usual density. The cell was aged until 47 anneals and pushes with PET-MAD proposed nothing that r²SCAN put 0.01 eV lower. r²SCAN then relaxed its atoms and its period. A real interface has many local structures, and this is only one.", "method": "Plane-wave PAW DFT in our DFT code, with waves that fade out about a cutoff of 510 eV and end at 561, the one k-point (¼, ¼, ¼) and 0.01 eV of Gaussian smearing. The meta-GGA r²SCAN and the screened hybrid HSE06 each relaxed all the atoms, at a fixed lattice. The learned potential PET-MAD, which knows no charge, relaxed 10 starts of the bare defect and 50 with the passivant, and proposed their forms. Rough neutral single points, and then the relaxed states' orbitals, suggested which charges could be stable with the Fermi level between about -1.6 and 2.7 eV on HSE06's scale below. No charge past ±4 was tried, nor past ±2 in a cell that differs from the clean one only by an O atom or an added H. r²SCAN relaxed the likeliest forms, and any that were built by rule, with the charge +1, 0 or −1 when bare and 0 with the passivant. In each charge that the passivated one held, it also relaxed any new form among the lowest two that another learned potential found from those forms and 32 or more distortions. For the passivated defect that search had two rounds, whose starts and forms are counted together, repeats included. The second had more and other distortions, and handed up to twice as many forms to r²SCAN. HSE06 relaxed the lowest of them, and further starts. Each charge's lowest state was then solved again with a free spin and a search for lower electronic states. A charge counts only if it stays at the defect, and its periodic images are removed by this study's own solution of Komsa and Pasquarello's model for layered dielectrics. The single points are only of the charges that HSE06 holds. So small a cell can't show a shallow level. A layer's band edges are calculated apart, in the same functional on a k-mesh, and lined up by the potential at its inner atoms. They are the bulk material's, and lack a thin layer's confinement, though a monolayer's are those of the lone sheet. A crystal's have r²SCAN's shift from spin–orbit coupling, which nothing else has, and a glass's lie in the tails of its bands. No energy has vibrations or temperature.", "known_errors": "Against 10 measured activation energies of H₂'s reaction with dangling bonds and of the H's loss, with zero-point terms, HSE06 was 0.35 eV off on average (16% of their size). That missed our marks, but beat predicting no change between like cases. The others' mean misses were: HISS 0.36 eV (17%), r²SCAN 0.39 eV (18%). At the Si and Ge of a channel, its barriers counted from H₂ in the gas were on average 0.33 eV too low (21%), and its energies to free an H atom 0.48 eV too high (18%). Some of the measured barriers count from H₂ dissolved in the oxide, which could move that first error by 0.1 eV (6%) either way. Those are all in Si, SiGe, SiC or SiO₂, and no other material's, passivant's or step's energy was checked. r²SCAN's anharmonic X–H stretches were on average 2.6% from 12 measured ones, some of them on free surfaces. That failed our check, as it did no better between like cases than predicting no change. Against 10 measured levels of dangling bonds at Si and SiC under SiO₂, HSE06 was 0.58 eV off on average (28% of the gap). That failed our check, as it did no better between like cases than predicting no change. On Si its +1/0 levels were on average 0.31 eV too low (28%), and its 0/−1 levels 0.13 eV too high (12%). On SiC those of a C adatom over a second-layer C, which may not be the measured centre, were 2.01 eV too high (62%). Against 46 measured levels of main-group defects in bulk crystals, placed in the middle of such stacks' channels, HSE06 gave a value for 43, and was 0.13 eV off on average (7% of the gap). That missed our marks, but beat predicting no change between like cases. Against 24 measured levels of transition metals placed likewise, HSE06 was 0.18 eV off on average (13% of the gap). That passed our check. Against 9 measured levels in insulators, which are less surely assigned, HSE06 gave a value for 7, and was 0.54 eV off on average (8% of the insulator's calculated gap), mostly too low. That missed our marks, but beat predicting no change between like cases. Against 36 measured valence offsets at insulators, HSE06 was 0.73 eV off on average (36% of their size), mostly too low. That missed our marks, but beat predicting no change between like cases. HSE06's isotropic hyperfine couplings were a median of 22% from 9 measured ones. That missed our marks, but beat predicting no change between like cases. This stack's HSE06 barrier for holes from Si into amorphous SiO₂, as a mean over its interfaces, is 0.74 eV (17%) under the median of 4 laboratories' measurements. This stack's HSE06 barrier for electrons from the valence edge of Si into amorphous SiO₂, as a mean over its interfaces, is 0.49 eV (12%) under the median of 2 laboratories' measurements. A 4×4 k-mesh moved r²SCAN's formation energies of seven defects by up to 0.03 eV (about 1%) in a stack on Si that is 12 Å wide, and a Si vacancy's by 0.18 eV (about 5%) in one of 11 Å. The search for forms had one round unless the method says two, and it can miss a lower one, above all in a glass. After one round, a harder search put some charge over 0.1 eV lower in r²SCAN in 18 of 70 random defects, by 0.55 eV on average (19% of those formation energies) and up to 1.3. After two, a third round did so in 8 of 50 others, by 0.47 eV on average (23% of those formation energies) and up to 1.0. A state with fewer than two unpaired electrons had our DFT code's light search for lower electronic states, and its standard one lowered none of 180 such states. In 139 defects, VASP's r²SCAN levels on the same structures differed by 0.02 eV on average (0.8% of the first layer's HSE06 gap). In 73 cases drawn at random, a wider search from another seed found a passivated form over 0.1 eV lower in r²SCAN for 21, by up to 3.44 eV (74% of its binding energy). In 69 cases, VASP's r²SCAN binding energy on the same structures differed by 0.03 eV on average (0.5%).", "notes": ["The stack was built round an H atom at this site, so a larger passivant may have less room than one that was there as the insulator grew.", "In each charge the search preferred forms in which the passivant stays as a cap on that atom. One with other bonds can be lower.", "Bare: At a level outside the gap of Si, one of the two charges would in time give its carrier to those bands. It stays at the defect here, since this thin cell's gap is wider or its own atoms hold it.", "With the passivant: No other charge was run, as no form had an orbital at the defect that could take one in that range. This cell can't show a shallow level.", "With the passivant: In charge 0 it lies 0.2 Å into the Si from interface 1, Si(001) under SiO₂."], "conventions": "Edges, levels and orbitals count from each functional's own valence edge of Si, where that layer comes nearest to the bare defect. A built-in field makes that edge vary with depth, which moves any energy that changes the charge. A binding energy is what it takes to remove the passivant, and a reaction energy is negative where passivation gives energy off. An energy at an edge or at mid-gap has the Fermi level there in Si, and each defect in its lowest held charge. Atoms keep their numbers in the clean stack, added ones follow those, and z runs across the layers. Each near atom is at its periodic image nearest the defect, so a bond may cross the cell's edge. An IAO charge is an atom's charge in our DFT code's intrinsic atomic orbitals.", "band_edges_eV": {"HSE06": {"Si": {"valence": 0.0, "conduction": 1.13}, "amorphous SiO₂": {"valence": -3.6, "conduction": 3.87}}, "HISS": {"Si": {"valence": 0.0, "conduction": 1.41}, "amorphous SiO₂": {"valence": -4.1, "conduction": 4.44}}, "TASK": {"Si": {"valence": 0.0, "conduction": 1.0}, "amorphous SiO₂": {"valence": -3.4, "conduction": 5.1}}, "r²SCAN": {"Si": {"valence": 0.0, "conduction": 0.76}, "amorphous SiO₂": {"valence": -3.01, "conduction": 3.35}}, "G₀W₀ from HSE06, in the bulk crystal, on HSE06's scale, with no like correction to the defect's levels": {"known_error": "G₀W₀'s edges aren't shown to be better than the hybrids'. It has no vertex terms or vibrations, its gap of Si is 1.41 eV, or 26% over the 1.12 measured at room temperature, and a start from r²SCAN made seven crystals' gaps 6 to 15% narrower.", "Si": {"valence": -0.55, "conduction": 0.86}}}, "binding_energy_eV": {"against a free OH radical": {"with both in charge 0": {"HSE06": 5.16, "HISS": 5.26, "r²SCAN": 5.25}, "at the valence edge": {"HSE06": 4.88, "HISS": 4.86, "r²SCAN": 5.24}, "at mid-gap": {"HSE06": 5.16, "HISS": 5.26, "r²SCAN": 5.25}, "at the conduction edge": {"HSE06": 5.16, "HISS": 5.26, "r²SCAN": 5.25}}}, "reaction_energy_at_mid-gap_eV": {"exchanging atoms with O₂ molecules and H₂ molecules": {"HSE06": -4.77, "HISS": -5.03, "r²SCAN": -4.8}, "from H₂O, giving off 1/2 H₂": {"HSE06": -2.15, "HISS": -2.27, "r²SCAN": -2.31}}, "effect on the gap of Si": {"bare, it has a deep level in the gap; with the passivant, it is neutral across the gap": ["HSE06", "HISS", "r²SCAN"]}, "lowest_held_charges_as_the_Fermi_level_rises_through_that_gap": {"bare": {"HSE06": ["+1", "0"], "HISS": ["+1", "0"], "TASK": ["0", "−1"], "r²SCAN": ["+1", "0"]}, "passivated": {"HSE06": ["0"], "HISS": ["0"], "r²SCAN": ["0"]}}, "charge_transition_levels_eV": {"bare": {"+1/0": {"HSE06": 0.28, "HISS": 0.4, "TASK": -0.13, "r²SCAN": 0.0}, "0/−1": {"HSE06": 1.22, "HISS": 1.57, "TASK": 1.0, "r²SCAN": 0.97}}, "passivated": "No deep level was found."}, "agreement_of_the_functionals": {"spread_of_the_binding_energy_at_mid-gap": "0.10 eV, or 2% of HSE06's binding energy", "all_give_the_reaction_with_the_elements_one_sign": true, "all_give_one_effect_on_the_gap": true}, "bare_at_mid-gap_in_HSE06": [{"charge": "0", "net_spin_moment_mu_B": 1, "atoms": [{"atom": "Si128", "bonds_angstrom": {"O181": 1.639, "Si112": 2.326, "Si117": 2.331}, "bond_angles_degrees": [103.8, 104.8, 113.2], "iao_charge": 0.54, "iao_charge_in_the_clean_stack": 0.69}], "largest_move_of_a_host_atom_angstrom": {"within 5 Å": 0.03, "beyond": 0.01}, "hirshfeld_spins": {"Si128": 0.58}, "hyperfine_couplings_MHz": [{"atom": "Si128", "isotope": "Si-29", "isotropic": -437.6, "principal_values": [-567.9, -373.8, -371.0]}, {"atom": "Si117", "isotope": "Si-29", "isotropic": -36.2, "principal_values": [-52.8, -28.7, -27.1]}, {"atom": "Si112", "isotope": "Si-29", "isotropic": -34.3, "principal_values": [-48.3, -28.5, -26.3]}, {"atom": "O181", "isotope": "O-17", "isotropic": -28.8, "principal_values": [-44.1, -21.5, -20.7]}], "localised_orbitals": [{"eV": -0.09, "spin": "up", "filling": 1.0, "share_on_the_near_atoms": 0.69, "largest_shares": {"Si128": 0.36, "Si117": 0.08, "Si112": 0.07}}], "included_correction_for_periodic_images_eV": 0.0}], "passivated_in_HSE06": [{"charge": "0", "net_spin_moment_mu_B": 0, "atoms": [{"atom": "O259", "bonds_angstrom": {"H260": 0.96, "Si128": 1.63}, "bond_angles_degrees": [120.1], "iao_charge": -0.83}, {"atom": "H260", "bonds_angstrom": {"O259": 0.96}, "iao_charge": 0.41}, {"atom": "Si128", "bonds_angstrom": {"O181": 1.628, "O259": 1.63, "Si117": 2.325, "Si112": 2.334}, "bond_angles_degrees": [102.7, 106.0, 108.5, 111.0, 112.5, 115.7], "iao_charge": 1.09, "iao_charge_in_the_clean_stack": 0.69}], "new_bonds_angstrom": {"Si128–O259": 1.63, "O259–H260": 0.96}, "largest_move_of_a_host_atom_angstrom": {"within 5 Å": 0.07, "beyond": 0.06}, "included_correction_for_periodic_images_eV": 0.0, "near_atoms_angstrom": {"O259": [-0.34, 0.28, 0.18], "H260": [0.28, 0.39, 0.91], "Si128": [0.06, -0.67, -1.09], "O181": [0.55, -2.14, -0.58], "Si112": [1.87, 0.06, -2.37], "Si117": [-1.85, -1.03, -2.37], "O256": [3.21, 0.84, 0.42], "O216": [-0.98, 3.24, 0.66], "O213": [0.37, 0.98, 3.29], "O199": [-1.48, -0.94, 3.36], "O239": [-3.34, -1.93, 0.37], "Si130": [1.06, -3.64, -0.93], "Si129": [-1.32, 3.64, -0.89], "Si162": [-1.1, 0.54, 3.86], "O221": [-2.22, 1.55, 3.31], "Si151": [1.32, 2.3, 3.39], "O247": [2.74, 2.07, 2.65], "Si166": [3.55, 2.17, 1.25], "O222": [0.56, 3.54, 2.71], "Si101": [2.47, -1.76, -3.7], "Si107": [-1.22, -2.89, -3.68]}}], "hydrogen's_vibrations_in_r²SCAN": {"charge": "0", "stretches_with_only_that_bond's_atoms_moving_per_cm": [{"bond": "O259–H260", "length_angstrom": 0.963, "with_H": {"harmonic": 3796, "anharmonic_fundamental": 3621}, "with_D": {"harmonic": 2763, "anharmonic_fundamental": 2670}}]}, "higher_forms_with_the_passivant": {"charge 0": {"r²SCAN": [{"eV_higher": 0.05, "net_spin_moment_mu_B": 0, "new_bonds_angstrom": {"Si128–O259": 1.64, "O259–H260": 0.96}}]}}, "run_times": ["r²SCAN relaxation in our DFT code, 6 runs (257 to 258 atoms): 66 to 198 s each on 16 vCPUs (AMD EPYC).", "search of the defect's forms with the learned potential PET-MAD, 3 runs (257 to 259 atoms): 154 to 650 s each on 16 vCPUs (AMD EPYC, Intel Xeon).", "r²SCAN single point with a search for lower states in our DFT code, 4 runs (257 to 258 atoms): 107 to 198 s each on 16 vCPUs (AMD EPYC).", "r²SCAN rough single points on the proposed forms in our DFT code, 5 runs (257 to 259 atoms): 31 to 149 s each on 16 vCPUs (AMD EPYC, AMD EPYC 9755, Intel Xeon, Intel Xeon 6975P-C).", "HSE06 relaxation in our DFT code, 2 runs (258 to 259 atoms): 17 to 20 s each on one H100.", "HSE06 single point with a search for lower states in our DFT code, 4 runs (257 to 258 atoms): 31 to 43 s each on one H200.", "HSE06 relaxation in our DFT code, 3 runs (257 atoms): 221 to 803 s each on 16 vCPUs (AMD EPYC).", "HISS single point with a search for lower states in our DFT code, 4 runs (257 to 258 atoms): 52 to 60 s each on one H200.", "TASK single point with a search for lower states in our DFT code, 4 runs (257 to 258 atoms): 103 to 207 s each on 16 vCPUs (AMD EPYC).", "r²SCAN relaxation in our DFT code, 5 runs (259 atoms): 10 to 14 s each on one H100.", "relaxations with a learned potential, and not DFT, 2 runs (259 atoms): 5 to 11 s each on one shared H100.", "r²SCAN single point with a search for lower states in our DFT code (259 atoms): 11 s on one H100.", "HSE06 single point with a search for lower states in our DFT code (259 atoms): 34 s on one H100.", "HISS single point with a search for lower states in our DFT code (259 atoms): 49 s on one H100.", "r²SCAN displacements of hydrogen in our DFT code (259 atoms): 407 s on 16 vCPUs (Intel Xeon 6975P-C)."]}